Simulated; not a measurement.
{"formula": "Sc6MgAg5", "space_group": "Immm", "property": "orbital make-up of the electronic states", "method": {"name": "r²SCAN, with Löwdin's projections of the states", "program": "our DFT code", "known_error": "In our tests on 61 crystals, our DFT code and VASP agreed within 0.05 eV on a centre and 1 point on a share nine times in ten, but another choice of orbitals often changes a share by 10 to 60% of itself, and typically moves a centre by 0.1 eV, or by 0.3 for an early metal's d and 0.7 for a metal's p."}, "notes": ["Our DFT code projects the states on free atoms' orbitals, made orthogonal by Löwdin's method, and our own script averages over energy, so counts and shares are approximate.", "A shell's centre is the mean energy of the middle 80% of its filled states, over all its element's atoms, and its marks are the means around their 10% and 90% points. Its count includes its share of the bonds, so a formally empty shell has one too.", "Energies are from the Fermi level, and states are counted down to −12 eV, or −17 for Sc 3d. A shell may have gaps between its marks, so its centre is a mean and needn't be a level. Weight in a distant band can pull a mark far out, and the centre too.", "Densities of states are of both spins, and are converged to about 5%, except beside narrow peaks and in dips. Those at the Fermi level are averaged over about 0.1 eV, so beside a steep edge they take in its tail.", "The rest of the states lies in shells that aren't named, such as most elements' outer s, or in no orbital, as between the atoms. Most metals' empty p shells aren't projected on, so their neighbours' counts and shares take in part of that weight.", "The d shell of Sc is wide enough to take in part of the neighbours' states, so its weight in the filled states and at the Fermi level can be too high."], "structure": {"cell": {"a": 4.856, "b": 6.876, "c": 14.624}, "sites": [["Sc", "4g", 0, 0.2611, 0], ["Sc", "8l", 0, 0.2458, 0.3291], ["Mg", "2b", 0, 0.5, 0.5], ["Ag", "2c", 0.5, 0.5, 0], ["Ag", "4i", 0, 0, 0.1545], ["Ag", "4j", 0.5, 0, 0.333]], "relaxed_in": "r²SCAN", "starting_structure": "a calculated one from the Alexandria database"}, "values": {"filled_shells": {"Sc 3d": {"electrons_per_atom": 1.9, "centre_eV": -1.59, "lower_mark_eV": -5.1, "upper_mark_eV": -0.2}, "Ag 4d": {"electrons_per_atom": 9.7, "centre_eV": -5.33, "lower_mark_eV": -5.7, "upper_mark_eV": -4.8}}, "states_at_the_fermi_level_per_eV_per_atom": 0.7, "mean_states_per_eV_per_atom_in_ranges_from_the_fermi_level": {"−1.5 to 0 eV": 0.62, "−0.3 to 0 eV": 0.7, "0 to 0.3 eV": 0.83, "0 to 1.5 eV": 1.14}, "shares_at_the_fermi_level_percent": {"Sc 3d": 67, "Ag 4d": 4, "the rest": 30}, "states_at_the_fermi_level_per_eV_per_atom_of_its_element": {"Sc 3d": 0.94, "Ag 4d": 0.061}}, "ground_state": {"method": "r²SCAN", "program": "our DFT code", "energy_above_hull_meV_per_atom": 6, "magnetic_order": "none"}, "notes_on_the_results": {"notes": ["Within 1.5 eV of the Fermi level the density of states, per eV and atom and averaged over about 0.1 eV, is highest (1.95) at +0.50 eV. It stays above half of that from +0.23 to +0.68 eV. Within 1.5 eV of the Fermi level it is lowest (0.27) at the lower end of that range."]}, "run_times": {"this_property": ["Our DFT code, r²SCAN single point with density of states (12 atoms, 8×8×8 k-mesh, 14×14×14 k-mesh for the density of states): 70 s on 16 vCPUs (AMD EPYC)."]}}